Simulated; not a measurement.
{"formula": "La6RuIrAu2", "space_group": "P2_1/c", "property": "electric field gradients and quadrupole couplings", "method": {"name": "r²SCAN", "program": "dft", "known_error": "These runs use's own PAW data, which differ from the ground state's."}, "notes": ["The gradients are for atoms at rest. Vzz is the tensor's principal value of largest size. A coupling is the size of eQVzz/h, for the isotope's tabulated quadrupole moment Q (Stone, IAEA, INDC(NDS)-0833, 2021). A site's number counts its element's sites in the structure's order.", "Spin–orbit coupling is left out, which can move the gradients at and beside Ir and Au. In our tests it moved some heavy elements' by next to nothing, and Bi's in Bi₂Se₃ by over half."], "caution": "Some of these results are doubtful; see the notes after them.", "structure": {"cell": {"a": 7.164, "b": 7.877, "c": 12.965, "beta": 123.33}, "sites": [["La", "4e", 0.1112, 0.0365, 0.248], ["La", "4e", 0.2475, 0.6877, 0.0681], ["La", "4e", 0.3822, 0.1837, 0.0676], ["Ru", "2a", 0, 0, 0], ["Ir", "2d", 0.5, 0, 0.5], ["Au", "4e", 0.2969, 0.1034, 0.7508]], "relaxed_in": "r²SCAN", "starting_structure": "a calculated one from the Alexandria database"}, "values": {"sites": {"La1": {"Vzz_1e21_V_per_m2": 6.58, "asymmetry": 0.33, "isotope": "139La", "quadrupole_coupling_size_MHz": 32.8, "highest_NQR_line_MHz": 6.94}, "La2": {"Vzz_1e21_V_per_m2": 2.76, "asymmetry": 0.98, "isotope": "139La", "quadrupole_coupling_size_MHz": 13.7, "highest_NQR_line_MHz": 2.64}, "La3": {"Vzz_1e21_V_per_m2": -4.89, "asymmetry": 0.68, "isotope": "139La", "quadrupole_coupling_size_MHz": 24.3, "highest_NQR_line_MHz": 4.96}, "Ru": {"Vzz_1e21_V_per_m2": 3.34, "asymmetry": 0.58, "isotope": "101Ru", "quadrupole_coupling_size_MHz": 37.2, "highest_NQR_line_MHz": 10.5}, "Ir": {"Vzz_1e21_V_per_m2": 10.2, "asymmetry": 0.59, "isotope": "191Ir", "quadrupole_coupling_size_MHz": 201, "highest_NQR_line_MHz": 106}, "Au": {"Vzz_1e21_V_per_m2": -9.68, "asymmetry": 0.61, "Vzz_axis": "at 88° to its shortest bond (to La)", "isotope": "197Au", "quadrupole_coupling_size_MHz": 128, "highest_NQR_line_MHz": 67.9}}}, "ground_state": {"method": "r²SCAN", "program": "dft", "energy_above_hull_meV_per_atom": 29, "magnetic_order": "none"}, "notes_on_the_results": {"notes": ["By Löwdin's projections in the DFT code, Au's d orbitals hold 9.59 electrons, and dxy + dx²−y² − (dxz + dyz)/2 − dz² is −0.02, with z along the axis of Vzz. These counts move charge from anions to cations, so they compare only between sites with like neighbours, and to about 0.03 electron. A positive imbalance makes Vzz more positive, but uneven p orbitals, which aren't counted, often outweigh it.", "The gradient at Au is less sure than the known error says. Those of linear gold(I) were 11 to 38% too small, and those of square-planar gold(III) up to 1.9 mm/s off, most of all where the measured one is near zero.", "The gradient at Ir is less sure than the known error says.", "At La1, La2, La3, Ru and Ir, a coarser mesh of k-points may change the gradient by up to a quarter, or by 0.04 × 10²¹ V/m² where it is small.", "Where the asymmetry is near 1, Vzz's sign and axis say little."]}, "run_times": {"this_property": ["r²SCAN single point with electric field gradients (20 atoms, 288 k-points): 5.5 min on 16 vCPUs (Intel Xeon).", "r²SCAN single point with electric field gradients on a coarser k-mesh as a check (20 atoms, 150 k-points): 5.4 min on 4 vCPUs (Intel Xeon).", "r²SCAN single point (20 atoms, 150 k-points): 31 s on 16 vCPUs (AMD EPYC).", "Together these used 2.0 vCPU-hours."]}}